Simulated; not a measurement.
{"formula": "YbCd2", "space_group": "P6_3/mmc", "property": "Bader charges", "method": {"name": "r²SCAN, with Bader's analysis of the density", "program": "our DFT code", "known_error": "In our tests on over 100 crystals, our DFT code's and VASP's mean charges of an element differed by 0.01 e in the median, and by about 0.3 e at most, in perchlorates, where our DFT code's match a calculation with all the electrons."}, "notes": ["A Bader charge is not an oxidation state: in a salt it's usually smaller, and in an alloy it also counts how the atoms share the space.", "Our own script averages the atoms' charges, and gives any maximum of the density on a bond between two like atoms of a non-metal or metalloid to those atoms.", "Electrons between the atoms, as in an electride, count as an atom's unless the density has a maximum there.", "The values leave out spin–orbit coupling.", "The remaining notes are on the crystal's structure and ground state.", "r²SCAN binds trivalent Yb too weakly, by about 0.6 eV for each Yb atom beyond its usual error, and divalent YbCl₂ by 0.4, in our tests against measurement. It also puts Yb's filled 4f levels too high, which narrows the gap of a compound of divalent Yb or closes it."], "caution": "The crystal's structure or ground state is in some doubt; see the notes after the results.", "values": {"mean_charges_e": {"Yb": 1.23, "Cd": -0.62}, "mean_basin_volumes_Å3": {"Yb": 19.9, "Cd": 26.3}}, "structure": {"cell": {"a": 5.939, "c": 9.488}, "sites": [["Yb", "4f", "1/3", "2/3", 0.0598], ["Cd", "2a", 0, 0, 0], ["Cd", "6h", 0.8296, 0.6592, 0.25]], "relaxed_in": "r²SCAN", "starting_structure": "a calculated one from the Materials Project"}, "ground_state": {"method": "r²SCAN", "program": "our DFT code", "energy_above_hull_meV_per_atom": 5, "magnetic_order": "none"}, "notes_on_the_results": {"notes": ["The remaining notes are on the crystal's structure and ground state.", "The crystal lies 5 meV per atom above another structure of this formula, one built by analogy in space group P6/mmm.", "Spin–orbit coupling takes the ground state's density of states at the Fermi level from 0.72 to 1.60 per eV per atom. So large a change may come from a sharp peak, and is then unreliable."]}, "run_times": {"this_property": ["Our DFT code, r²SCAN single point with Bader charges (12 atoms, 486 k-points): 59 s on 4 vCPUs (AMD EPYC)."]}}